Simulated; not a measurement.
{"formula": "C10H10CuN6O6", "space_group": "P-1", "property": "infrared spectrum", "method": {"name": "r²SCAN+rVV10, from the harmonic vibrations at Γ and the Born charges, with those charges from Berry phases, and with the electronic permittivity in HSE06", "program": "dft", "known_error": "In our tests of r²SCAN on 200 measured infrared and Raman lines of 41 crystals, half of the frequencies were within 1.6% and nine in ten within 7%, soft ones worst, but no intensity was compared with a measurement; none of those tests was on a magnet."}, "notes": ["In our tests HSE06's electronic permittivity was 5% below the measured one in MnO, and 7 to 25% below PBEsol+U's in four oxides.", "By symmetry, the optical modes are 48Ag, seen in Raman spectra alone; and 48Au, seen in infrared spectra alone.", "Only a few kinds of bond are examined in naming a mode's motion, so it may also stretch others.", "The lines are at their harmonic, transverse frequencies. Stability away from Γ wasn't calculated. Intensities are areas, averaged over directions and for a mole of the formula as it's written. A relative one has the largest as 100, and is null where symmetry forbids the line. Only the main shares of the kinetic energy are given.", "Harmonic stretches of bonds to H lie several per cent above the real ones.", "The remaining notes are on the crystal's structure and ground state.", "Without a U, the gap in r²SCAN+rVV10 of a compound with moments on an open d shell can be several times too narrow.", "r²SCAN+rVV10 can choose the wrong magnetic order, or give one to a crystal that really has none."], "caution": "The crystal's structure or ground state is in some doubt; see the notes after the results.", "values": {"infrared_active_lines": 48, "strongest_line_cm-1": 1510, "its_intensity_km_per_mol": 1886, "total_intensity_km_per_mol": 6911, "highest_polar_longitudinal_frequency_cm-1": 3246, "lines": [{"frequency_cm-1": 58, "symmetry": "Au", "relative_intensity": 1, "raman_active": false, "kinetic_energy": "O 63%, N 16%"}, {"frequency_cm-1": 80, "symmetry": "Ag", "relative_intensity": null, "raman_active": true, "kinetic_energy": "O 76%, N 17%", "motion": "shifts NO₃ groups"}, {"frequency_cm-1": 87, "symmetry": "Au", "relative_intensity": 0, "raman_active": false, "kinetic_energy": "O 48%, N 20%, C 20%"}, {"frequency_cm-1": 87, "symmetry": "Ag", "relative_intensity": null, "raman_active": true, "kinetic_energy": "C 55%, N 19%, O 18%", "motion": "turns C₁₀H₁₀N₄ groups"}, {"frequency_cm-1": 90, "symmetry": "Au", "relative_intensity": 0, "raman_active": false, "kinetic_energy": "O 44%, C 24%, N 20%"}, {"frequency_cm-1": 114, "symmetry": "Ag", "relative_intensity": null, "raman_active": true, "kinetic_energy": "H 50%, C 30%"}, {"frequency_cm-1": 119, "symmetry": "Ag", "relative_intensity": null, "raman_active": true, "kinetic_energy": "O 72%", "motion": "shifts NO₃ groups"}, {"frequency_cm-1": 121, "symmetry": "Au", "relative_intensity": 0, "raman_active": false, "kinetic_energy": "C 57%, H 32%", "motion": "bends C₁₀H₁₀N₄ groups"}, {"frequency_cm-1": 123, "symmetry": "Au", "relative_intensity": 0, "raman_active": false, "kinetic_energy": "C 30%, H 25%, Cu 19%"}, {"frequency_cm-1": 126, "symmetry": "Ag", "relative_intensity": null, "raman_active": true, "kinetic_energy": "O 60%, N 17%"}, {"frequency_cm-1": 133, "symmetry": "Ag", "relative_intensity": null, "raman_active": true, "kinetic_energy": "C 61%, N 17%", "motion": "turns C₁₀H₁₀N₄ groups"}, {"frequency_cm-1": 138, "symmetry": "Au", "relative_intensity": 0, "raman_active": false, "kinetic_energy": "H 40%, C 25%", "motion": "bends C₁₀H₁₀N₄ groups"}, {"frequency_cm-1": 144, "symmetry": "Ag", "relative_intensity": null, "raman_active": true, "kinetic_energy": "O 90%", "motion": "turns NO₃ groups"}, {"frequency_cm-1": 155, "symmetry": "Au", "relative_intensity": 1, "raman_active": false, "kinetic_energy": "O 72%", "motion": "turns NO₃ groups"}, {"frequency_cm-1": 158, "symmetry": "Ag", "relative_intensity": null, "raman_active": true, "kinetic_energy": "O 32%, H 28%, C 24%"}, {"frequency_cm-1": 168, "symmetry": "Au", "relative_intensity": 0, "raman_active": false, "kinetic_energy": "O 52%, Cu 16%"}, {"frequency_cm-1": 186, "symmetry": "Au", "relative_intensity": 1, "raman_active": false, "kinetic_energy": "C 42%, H 29%, N 16%", "motion": "bends C₁₀H₁₀N₄ groups"}, {"frequency_cm-1": 187, "symmetry": "Ag", "relative_intensity": null, "raman_active": true, "kinetic_energy": "O 58%, C 19%, H 16%"}, {"frequency_cm-1": 216, "symmetry": "Au", "relative_intensity": 0, "raman_active": false, "kinetic_energy": "C 41%, Cu 27%"}, {"frequency_cm-1": 220, "symmetry": "Au", "relative_intensity": 0, "raman_active": false, "kinetic_energy": "O 63%, C 18%"}, {"frequency_cm-1": 220, "symmetry": "Ag", "relative_intensity": null, "raman_active": true, "kinetic_energy": "N 44%, C 28%, H 20%", "motion": "bends C₁₀H₁₀N₄ groups"}, {"frequency_cm-1": 256, "symmetry": "Ag", "relative_intensity": null, "raman_active": true, "kinetic_energy": "O 77%"}, {"frequency_cm-1": 257, "symmetry": "Au", "relative_intensity": 0, "raman_active": false, "kinetic_energy": "C 40%, N 38%", "motion": "bends C₁₀H₁₀N₄ groups"}, {"frequency_cm-1": 288, "symmetry": "Au", "relative_intensity": 3, "raman_active": false, "kinetic_energy": "Cu 68%, C 18%"}, {"frequency_cm-1": 289, "symmetry": "Ag", "relative_intensity": null, "raman_active": true, "kinetic_energy": "C 51%, H 20%, N 20%", "motion": "bends C₁₀H₁₀N₄ groups"}, {"frequency_cm-1": 304, "symmetry": "Ag", "relative_intensity": null, "raman_active": true, "kinetic_energy": "C 41%, N 40%", "motion": "bends C₁₀H₁₀N₄ groups"}, {"frequency_cm-1": 345, "symmetry": "Au", "relative_intensity": 8, "raman_active": false, "kinetic_energy": "Cu 52%, O 40%", "motion": "stretches Cu–O"}, {"frequency_cm-1": 397, "symmetry": "Ag", "relative_intensity": null, "raman_active": true, "kinetic_energy": "C 50%, N 40%", "motion": "bends C₁₀H₁₀N₄ groups"}, {"frequency_cm-1": 424, "symmetry": "Au", "relative_intensity": 2, "raman_active": false, "kinetic_energy": "C 44%, H 28%, N 27%", "motion": "bends C₁₀H₁₀N₄ groups"}, {"frequency_cm-1": 446, "symmetry": "Ag", "relative_intensity": null, "raman_active": true, "kinetic_energy": "C 48%, N 27%, H 25%", "motion": "bends C₁₀H₁₀N₄ groups"}, {"frequency_cm-1": 446, "symmetry": "Au", "relative_intensity": 0, "raman_active": false, "kinetic_energy": "N 41%, C 38%, H 20%", "motion": "bends C₁₀H₁₀N₄ groups"}, {"frequency_cm-1": 519, "symmetry": "Ag", "relative_intensity": null, "raman_active": true, "kinetic_energy": "C 56%, N 24%, H 20%", "motion": "bends C₁₀H₁₀N₄ groups"}, {"frequency_cm-1": 533, "symmetry": "Au", "relative_intensity": 0, "raman_active": false, "kinetic_energy": "C 69%, H 17%", "motion": "bends C₁₀H₁₀N₄ groups"}, {"frequency_cm-1": 592, "symmetry": "Ag", "relative_intensity": null, "raman_active": true, "kinetic_energy": "C 71%, N 18%", "motion": "bends C₁₀H₁₀N₄ groups"}, {"frequency_cm-1": 600, "symmetry": "Au", "relative_intensity": 0, "raman_active": false, "kinetic_energy": "C 78%", "motion": "bends C₁₀H₁₀N₄ groups"}, {"frequency_cm-1": 663, "symmetry": "Ag", "relative_intensity": null, "raman_active": true, "kinetic_energy": "C 58%, H 25%, N 18%", "motion": "bends C₁₀H₁₀N₄ groups"}, {"frequency_cm-1": 680, "symmetry": "Au", "relative_intensity": 5, "raman_active": false, "kinetic_energy": "C 50%, N 45%", "motion": "bends C₁₀H₁₀N₄ groups"}, {"frequency_cm-1": 711, "symmetry": "Ag", "relative_intensity": null, "raman_active": true, "kinetic_energy": "O 94%", "motion": "bends NO₃ groups"}, {"frequency_cm-1": 714, "symmetry": "Au", "relative_intensity": 0, "raman_active": false, "kinetic_energy": "O 94%", "motion": "bends NO₃ groups"}, {"frequency_cm-1": 736, "symmetry": "Ag", "relative_intensity": null, "raman_active": true, "kinetic_energy": "C 56%, N 24%", "motion": "bends C₁₀H₁₀N₄ groups"}, {"frequency_cm-1": 752, "symmetry": "Ag", "relative_intensity": null, "raman_active": true, "kinetic_energy": "O 80%", "motion": "bends NO₃ groups"}, {"frequency_cm-1": 756, "symmetry": "Au", "relative_intensity": 2, "raman_active": false, "kinetic_energy": "O 90%", "motion": "bends NO₃ groups"}, {"frequency_cm-1": 772, "symmetry": "Au", "relative_intensity": 1, "raman_active": false, "kinetic_energy": "C 49%, N 32%, H 16%", "motion": "bends C₁₀H₁₀N₄ groups"}, {"frequency_cm-1": 802, "symmetry": "Au", "relative_intensity": 2, "raman_active": false, "kinetic_energy": "N 76%, O 23%", "motion": "bends NO₃ groups"}, {"frequency_cm-1": 806, "symmetry": "Ag", "relative_intensity": null, "raman_active": true, "kinetic_energy": "N 63%, O 17%", "motion": "bends NO₃ groups"}, {"frequency_cm-1": 810, "symmetry": "Ag", "relative_intensity": null, "raman_active": true, "kinetic_energy": "C 42%, N 36%, H 16%", "motion": "bends C₁₀H₁₀N₄ groups"}, {"frequency_cm-1": 849, "symmetry": "Au", "relative_intensity": 1, "raman_active": false, "kinetic_energy": "C 66%, N 23%"}, {"frequency_cm-1": 874, "symmetry": "Au", "relative_intensity": 3, "raman_active": false, "kinetic_energy": "H 78%, C 19%", "motion": "bends C₁₀H₁₀N₄ groups"}, {"frequency_cm-1": 907, "symmetry": "Ag", "relative_intensity": null, "raman_active": true, "kinetic_energy": "H 60%, C 38%", "motion": "bends C₁₀H₁₀N₄ groups"}, {"frequency_cm-1": 951, "symmetry": "Ag", "relative_intensity": null, "raman_active": true, "kinetic_energy": "C 39%, N 32%, H 28%"}, {"frequency_cm-1": 1001, "symmetry": "Au", "relative_intensity": 0, "raman_active": false, "kinetic_energy": "H 62%, C 27%", "motion": "bends C₁₀H₁₀N₄ groups"}, {"frequency_cm-1": 1021, "symmetry": "Au", "relative_intensity": 1, "raman_active": false, "kinetic_energy": "H 66%, C 31%", "motion": "bends C₁₀H₁₀N₄ groups"}, {"frequency_cm-1": 1023, "symmetry": "Ag", "relative_intensity": null, "raman_active": true, "kinetic_energy": "H 63%, C 30%", "motion": "bends C₁₀H₁₀N₄ groups"}, {"frequency_cm-1": 1032, "symmetry": "Ag", "relative_intensity": null, "raman_active": true, "kinetic_energy": "N 38%, H 34%, C 23%", "motion": "bends C₁₀H₁₀N₄ groups"}, {"frequency_cm-1": 1035, "symmetry": "Ag", "relative_intensity": null, "raman_active": true, "kinetic_energy": "N 37%, C 35%, H 25%"}, {"frequency_cm-1": 1037, "symmetry": "Au", "relative_intensity": 2, "raman_active": false, "kinetic_energy": "N 64%, C 27%"}, {"frequency_cm-1": 1042, "symmetry": "Au", "relative_intensity": 12, "raman_active": false, "kinetic_energy": "O 82%", "motion": "stretches N–O"}, {"frequency_cm-1": 1043, "symmetry": "Ag", "relative_intensity": null, "raman_active": true, "kinetic_energy": "O 82%", "motion": "stretches N–O"}, {"frequency_cm-1": 1048, "symmetry": "Au", "relative_intensity": 2, "raman_active": false, "kinetic_energy": "H 54%, C 39%", "motion": "bends C₁₀H₁₀N₄ groups"}, {"frequency_cm-1": 1051, "symmetry": "Ag", "relative_intensity": null, "raman_active": true, "kinetic_energy": "H 56%, C 41%", "motion": "bends C₁₀H₁₀N₄ groups"}, {"frequency_cm-1": 1127, "symmetry": "Ag", "relative_intensity": null, "raman_active": true, "kinetic_energy": "H 66%, N 18%, C 15%", "motion": "bends C₁₀H₁₀N₄ groups"}, {"frequency_cm-1": 1128, "symmetry": "Au", "relative_intensity": 3, "raman_active": false, "kinetic_energy": "H 71%", "motion": "bends C₁₀H₁₀N₄ groups"}, {"frequency_cm-1": 1159, "symmetry": "Au", "relative_intensity": 0, "raman_active": false, "kinetic_energy": "C 64%, H 23%", "motion": "stretches C–C"}, {"frequency_cm-1": 1255, "symmetry": "Ag", "relative_intensity": null, "raman_active": true, "kinetic_energy": "C 57%, N 35%", "motion": "stretches C–N antisymmetrically"}, {"frequency_cm-1": 1273, "symmetry": "Au", "relative_intensity": 7, "raman_active": false, "kinetic_energy": "C 53%, N 41%", "motion": "stretches C–N antisymmetrically"}, {"frequency_cm-1": 1277, "symmetry": "Au", "relative_intensity": 48, "raman_active": false, "kinetic_energy": "N 42%, O 21%, H 20%"}, {"frequency_cm-1": 1286, "symmetry": "Ag", "relative_intensity": null, "raman_active": true, "kinetic_energy": "C 40%, H 36%, N 16%"}, {"frequency_cm-1": 1300, "symmetry": "Au", "relative_intensity": 35, "raman_active": false, "kinetic_energy": "C 37%, N 27%, H 23%"}, {"frequency_cm-1": 1309, "symmetry": "Ag", "relative_intensity": null, "raman_active": true, "kinetic_energy": "N 50%, O 27%", "motion": "stretches N–O antisymmetrically"}, {"frequency_cm-1": 1337, "symmetry": "Ag", "relative_intensity": null, "raman_active": true, "kinetic_energy": "C 68%, H 22%", "motion": "stretches C–C"}, {"frequency_cm-1": 1382, "symmetry": "Au", "relative_intensity": 3, "raman_active": false, "kinetic_energy": "H 48%, C 45%", "motion": "bends C₁₀H₁₀N₄ groups"}, {"frequency_cm-1": 1388, "symmetry": "Ag", "relative_intensity": null, "raman_active": true, "kinetic_energy": "H 72%, C 22%", "motion": "bends C₁₀H₁₀N₄ groups"}, {"frequency_cm-1": 1394, "symmetry": "Au", "relative_intensity": 4, "raman_active": false, "kinetic_energy": "H 57%, C 40%", "motion": "bends C₁₀H₁₀N₄ groups"}, {"frequency_cm-1": 1431, "symmetry": "Ag", "relative_intensity": null, "raman_active": true, "kinetic_energy": "H 57%, C 35%", "motion": "bends C₁₀H₁₀N₄ groups"}, {"frequency_cm-1": 1456, "symmetry": "Ag", "relative_intensity": null, "raman_active": true, "kinetic_energy": "H 66%, C 21%", "motion": "bends C₁₀H₁₀N₄ groups"}, {"frequency_cm-1": 1459, "symmetry": "Au", "relative_intensity": 13, "raman_active": false, "kinetic_energy": "H 62%, C 23%", "motion": "bends C₁₀H₁₀N₄ groups"}, {"frequency_cm-1": 1462, "symmetry": "Au", "relative_intensity": 14, "raman_active": false, "kinetic_energy": "H 69%, C 20%", "motion": "bends C₁₀H₁₀N₄ groups"}, {"frequency_cm-1": 1474, "symmetry": "Ag", "relative_intensity": null, "raman_active": true, "kinetic_energy": "H 56%, C 31%", "motion": "bends C₁₀H₁₀N₄ groups"}, {"frequency_cm-1": 1482, "symmetry": "Au", "relative_intensity": 10, "raman_active": false, "kinetic_energy": "H 76%, C 20%", "motion": "bends C₁₀H₁₀N₄ groups"}, {"frequency_cm-1": 1484, "symmetry": "Ag", "relative_intensity": null, "raman_active": true, "kinetic_energy": "H 48%, C 46%"}, {"frequency_cm-1": 1510, "symmetry": "Au", "relative_intensity": 100, "raman_active": false, "kinetic_energy": "N 66%, O 29%", "motion": "stretches N–O antisymmetrically"}, {"frequency_cm-1": 1511, "symmetry": "Ag", "relative_intensity": null, "raman_active": true, "kinetic_energy": "N 66%, O 30%", "motion": "stretches N–O antisymmetrically"}, {"frequency_cm-1": 1560, "symmetry": "Au", "relative_intensity": 17, "raman_active": false, "kinetic_energy": "C 68%, N 21%"}, {"frequency_cm-1": 1608, "symmetry": "Ag", "relative_intensity": null, "raman_active": true, "kinetic_energy": "C 81%"}, {"frequency_cm-1": 1618, "symmetry": "Au", "relative_intensity": 41, "raman_active": false, "kinetic_energy": "C 71%, N 18%"}, {"frequency_cm-1": 1622, "symmetry": "Ag", "relative_intensity": null, "raman_active": true, "kinetic_energy": "C 73%, N 16%"}, {"frequency_cm-1": 3037, "symmetry": "Ag", "relative_intensity": null, "raman_active": true, "kinetic_energy": "H 97%", "motion": "stretches C–H symmetrically"}, {"frequency_cm-1": 3037, "symmetry": "Au", "relative_intensity": 1, "raman_active": false, "kinetic_energy": "H 97%", "motion": "stretches C–H symmetrically"}, {"frequency_cm-1": 3108, "symmetry": "Au", "relative_intensity": 1, "raman_active": false, "kinetic_energy": "H 91%", "motion": "stretches C–H antisymmetrically"}, {"frequency_cm-1": 3109, "symmetry": "Ag", "relative_intensity": null, "raman_active": true, "kinetic_energy": "H 91%", "motion": "stretches C–H antisymmetrically"}, {"frequency_cm-1": 3145, "symmetry": "Au", "relative_intensity": 3, "raman_active": false, "kinetic_energy": "H 91%", "motion": "stretches C–H antisymmetrically"}, {"frequency_cm-1": 3145, "symmetry": "Ag", "relative_intensity": null, "raman_active": true, "kinetic_energy": "H 91%", "motion": "stretches C–H antisymmetrically"}, {"frequency_cm-1": 3168, "symmetry": "Ag", "relative_intensity": null, "raman_active": true, "kinetic_energy": "H 91%", "motion": "stretches C–H"}, {"frequency_cm-1": 3169, "symmetry": "Au", "relative_intensity": 6, "raman_active": false, "kinetic_energy": "H 91%", "motion": "stretches C–H"}, {"frequency_cm-1": 3245, "symmetry": "Au", "relative_intensity": 4, "raman_active": false, "kinetic_energy": "H 92%", "motion": "stretches C–H"}, {"frequency_cm-1": 3246, "symmetry": "Ag", "relative_intensity": null, "raman_active": true, "kinetic_energy": "H 92%", "motion": "stretches C–H"}]}, "structure": {"cell": {"a": 5.801, "b": 7.088, "c": 9.143, "alpha": 82.81, "beta": 82.81, "gamma": 68.45}, "sites": [["Cu", "1a", 0, 0, 0], ["C", "2i", 0.0056, 0.4301, 0.5678], ["C", "2i", 0.1259, 0.3032, 0.8078], ["C", "2i", 0.1132, 0.824, 0.3067], ["C", "2i", 0.1365, 0.4336, 0.6839], ["C", "2i", 0.2413, 0.9715, 0.304], ["O", "2i", 0.1574, 0.7496, 0.8936], ["O", "2i", 0.4584, 0.8267, 0.9566], ["O", "2i", 0.4597, 0.4386, 0.1657], ["N", "2i", -0.0038, 0.8256, 0.1873], ["N", "2i", 0.1169, 0.6982, 0.4273], ["N", "2i", 0.3942, 0.7094, 0.8944], ["H", "2i", 0.1039, 0.1215, 0.3256], ["H", "2i", 0.2171, 0.2998, 0.9053], ["H", "2i", 0.2391, 0.5341, 0.6796], ["H", "2i", 0.3396, 0.9876, 0.1963], ["H", "2i", 0.37, 0.9222, 0.3901]], "relaxed_in": "r²SCAN+rVV10", "starting_structure": "a measured one from the Crystallography Open Database"}, "ground_state": {"method": "r²SCAN+rVV10", "program": "dft", "energy_above_hull_meV_per_atom": 442, "magnetic_order": "ferromagnetic", "kind_of_order_is_decided_in_this_method": false}, "notes_on_the_results": {"notes": ["The Born charges, as means over directions and each element's atoms, are 1.71 for Cu, 0.23 for C, −1.03 for O, 0.16 for N and 0.13 for H. A line's dipole needn't follow from the mean Born charges, since their principal values run from 0.76 to 2.29 for Cu, from −1.29 to 1.42 for C, from −2.10 to −0.28 for O and from −1.48 to 3.15 for N.", "The remaining notes are on the crystal's structure and ground state.", "Its volume ends 11% smaller than in the measured structure from which it began. The calculation leaves out thermal and zero-point expansion.", "The magnetic order is undecided, since the lowest states are too close to rank with confidence."]}, "run_times": {"this_property": ["r²SCAN+rVV10 finite-difference Γ-point phonons with their ground state (33 atoms, 48 k-points, spin-polarised): 16 min on 16 vCPUs (AMD EPYC).", "r²SCAN+rVV10 single point with Berry-phase polarisation, 100 runs (33 atoms, 80 k-points, spin-polarised): 17 to 68 s each on 16 vCPUs, summing to 65 min.", "HSE06 single point (33 atoms, 12 k-points, spin-polarised): 49 s on 16 vCPUs (Intel Xeon).", "HSE06 DFPT permittivity and Born charges with their ground state (33 atoms, 12 k-points, further k-points of its own for the field's response, spin-polarised): 6.8 min on 32 vCPUs (Intel Xeon).", "Together these used 25 vCPU-hours."]}}